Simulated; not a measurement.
{"formula": "V2BrCl3", "space_group": "C2/m", "property": "magnetic ground state among collinear orders", "method": {"name": "r²SCAN+U+rVV10 (U = 1 eV on V)", "program": "dft", "known_error": "On oxides and halides with a U in our tests, it told rightly whether a magnet has a net moment or is an antiferromagnet in 158 of 184, missed measured ordered moments by 0.3 μB on average, and gave an order to 10 of 11 that really have none. Its competing phases and elements may have used any of our builds. Put on one zero, their energies agreed within 0.13 meV per atom in nine of ten, but about one magnetic run in fifty ended in another state."}, "notes": ["The moments are spins alone, and a site's is that within a sphere whose radius is about 0.4 of its atom's shortest bond.", "A label such as V1 counts that element's sites, in the structure's order.", "In our tests on five chlorides and bromides, the gap in r²SCAN with a U was up to 1.5 eV too narrow."], "caution": "Some of these results are doubtful; see the notes after them.", "values": {"magnetic_order": "antiferromagnetic", "kind_of_order_is_decided_in_this_method": true, "net_moment_μB_per_formula_unit": 0.0, "site_moments_μB": {"V1": [2.48, -2.48], "V2": [2.48, -2.48]}, "list_of_orders": [{"order": "the ground state's order (spins opposed in all of the V2–V2 pairs at 3.63 Å, all of the V1–V1 pairs at 6.25 Å and all of the V2–V2 pairs at 6.26 Å)", "energy_meV_per_magnetic_atom": -21}, {"order": "spins opposed in all of the V2–V2 pairs at 3.63 Å, none of the V1–V1 pairs at 6.25 Å and none of the V2–V2 pairs at 6.26 Å", "energy_meV_per_magnetic_atom": -20}, {"order": "spins opposed in half of the V2–V2 pairs at 3.63 Å, none of the V1–V1 pairs at 6.25 Å and none of the V2–V2 pairs at 6.26 Å", "energy_meV_per_magnetic_atom": -20}, {"order": "parallel spins", "energy_meV_per_magnetic_atom": 0}]}, "structure": {"cell": {"a": 15.689, "b": 3.677, "c": 12.417, "beta": 130.02}, "sites": [["V", "4i", 0.2488, 0, 0.1235], ["V", "4i", 0.2498, 0, 0.6223], ["Br", "4i", 0.12, 0, 0.1896], ["Cl", "4i", 0.1376, 0, 0.7013], ["Cl", "4i", 0.3657, 0, 0.5488], ["Cl", "4i", 0.3644, 0, 0.0518]], "relaxed_in": "r²SCAN+U+rVV10 (U = 1 eV on V)", "starting_structure": "a calculated one from the Alexandria database"}, "ground_state": {"method": "r²SCAN+U+rVV10", "program": "dft", "energy_above_hull_meV_per_atom": 7}, "notes_on_the_results": {"notes": ["By their coarse meshes of k-points, the list's energies can be several meV off.", "Spins are opposed in all of the V2–V2 pairs at 3.55 Å and in all of the V1–V1 pairs at 3.60 Å. The spins form alternating (1 0 −1) layers, 3.1 Å apart.", "This is the lowest state found from 32 collinear starts. The list's distances and energies, per V, are from rougher runs with fewer k-points, on the structure relaxed from parallel spins. With the two compared states relaxed and with the full k-points, this state lies 30 meV per V below parallel spins. The list leaves out further states, from −20 up.", "By our own fit to the orders' energies, the couplings compete. So a non-collinear order, which this search leaves out, may be lower."]}}